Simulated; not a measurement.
{"material": "Rh(111) on Ti-ended Ti₃SiC₂(0001) (312 MAX structure)", "family": "metal films on ceramics with which they would react", "design": {"metal": "Rh(111)", "substrate": "Ti3SiC2(0001):Ti"}, "interface": "Rh(111) on Ti-ended Ti₃SiC₂(0001) (312 MAX structure)", "metal_structure": "fcc", "model": "A clean film on a clean face, at 0 K. It is strained to a common cell with at least six of its atoms to a layer, and never to a smaller one or a multiple of that, even where the two lattices match, so it usually meets the face at many different sites. The work of adhesion is the work to part them, or twice the metal's surface energy if that is less. The contact angle follows from it by the Young–Dupré equation.", "method": "r²SCAN+rVV10 with PAW at 450 eV, in the DFT code. The learned potential PET-MAD searched for the face's reconstruction and the film's placing, and DFT relaxed the lowest that it found, with the ceramic's lower half held and the film's outer layers rigid. There is no dipole correction. Each material's crystal and surface energy, and an insulator's band edges, were calculated once beforehand, and aren't among this design's timed runs.", "check_against_measurements": {"summary": "This method failed its check. On 45 pairs that would react, changes in the work of adhesion were 1.3 J/m² from those of liquid drops, mostly read at second hand, where 0.45 was allowed and predicting none gives 0.94. Under half of the large changes had the right sign. The drops' works were divided by 0.78, for temperature. A real drop lies on the products of its reaction, while this film lies on the unreacted crystal. The angle was not scored, and the height and any barrier are unchecked.", "properties": {}}, "warnings": ["This face's ending names its highest atoms, or an ionic crystal's highest cation, which needn't make up its whole outer plane."], "work_of_adhesion_J_per_m2": 5.34, "work_to_part_J_per_m2": 6.04, "work_to_part_before_sides_relax_J_per_m2": 6.26, "work_to_part_by_PET_MAD_J_per_m2": 5.49, "given_back_as_sides_relax_J_per_m2": {"film": 0.13, "ceramic": 0.09}, "contact_angle_degrees": 0, "metal_surface_energy_J_per_m2": 2.67, "ceramic_surface_energy_mean_of_both_faces_J_per_m2": 3.21, "first_layer_above_highest_ceramic_atom_angstrom": 2.17, "first_layer_to_nearest_ceramic_atom": {"Rh–Ti": {"least_angstrom": 2.35, "mean_angstrom": 2.49, "film_atoms": 9, "film_atoms_near_the_least": 9, "near_means_within_angstrom": 0.35}, "Rh–C": {"least_angstrom": 3.32, "mean_angstrom": 3.49, "film_atoms": 9, "film_atoms_near_the_least": 9, "near_means_within_angstrom": 0.35}, "Rh–Si": {"least_angstrom": 8.96, "mean_angstrom": 9.08, "film_atoms": 9, "film_atoms_near_the_least": 9, "near_means_within_angstrom": 0.35}}, "in_the_top_angstrom_of_a_cell_of_the_bare_face": "1 Ti", "area_angstrom2": 56.8, "film_principal_strains": [0.008, 0.008], "angle_as_laid_between_film_shortest_in_plane_bond_and_face_shortest_repeat_degrees": 19.1, "k_mesh": [4, 4, 1], "crystals": ["Ti₃SiC₂ is indexed in P63/mmc, with a = 3.062 Å, c = 17.650 Å, as DFT relaxed it. It started from the Crystallography Open Database's entry 9009647, which PET-MAD relaxed first."], "structure_relaxed_by_PET_MAD": {"cell_angstrom": [[6.123, 5.303, 0.0], [-7.654, 2.651, 0.0], [0.0, 0.0, 35.586]], "elements": ["Ti", "Ti", "Ti", "Ti", "Ti", "Ti", "Ti", "C", "C", "C", "C", "C", "C", "C", "Ti", "Ti", "Ti", "Ti", "Ti", "Ti", "Ti", "C", "C", "C", "C", "C", "C", "C", "Ti", "Ti", "Ti", "Ti", "Ti", "Ti", "Ti", "Si", "Si", "Si", "Si", "Si", "Si", "Si", "Ti", "Ti", "Ti", "Ti", "Ti", "Ti", "Ti", "C", "C", "C", "C", "C", "C", "C", "Ti", "Ti", "Ti", "Ti", "Ti", "Ti", "Ti", "C", "C", "C", "C", "C", "C", "C", "Ti", "Ti", "Ti", "Ti", "Ti", "Ti", "Ti", "Si", "Si", "Si", "Si", "Si", "Si", "Si", "Rh", "Rh", "Rh", "Rh", "Rh", "Rh", "Rh", "Rh", "Rh", "Rh", "Rh", "Rh", "Rh", "Rh", "Rh", "Rh", "Rh", "Rh", "Rh", "Rh", "Rh", "Rh", "Rh", "Rh", "Rh", "Rh", "Rh", "Rh", "Rh", "Rh", "Rh", "Rh", "Rh", "Rh", "Rh", "Rh"], "positions_angstrom": [[-6.067, 3.515, 21.297], [-3.067, 3.518, 21.31], [-0.044, 3.498, 21.283], [-1.55, 6.18, 21.314], [1.509, 6.209, 21.305], [-1.53, 0.875, 21.309], [3.062, 3.598, 21.299], [-4.579, 4.445, 20.197], [-1.533, 4.412, 20.18], [1.502, 4.418, 20.209], [-0.017, 7.074, 20.172], [-3.071, 1.756, 20.182], [0.011, 1.744, 20.196], [4.59, 4.416, 20.16], [-3.063, 5.3, 18.897], [-0.007, 5.303, 18.897], [3.051, 5.304, 18.891], [-4.592, 2.654, 18.888], [-1.537, 2.641, 18.889], [1.53, 2.65, 18.898], [-1.534, 7.951, 18.897], [-6.124, 3.536, 17.595], [-3.063, 3.531, 17.594], [-0.003, 3.531, 17.597], [-1.534, 6.184, 17.59], [1.525, 6.186, 17.594], [-1.537, 0.88, 17.592], [3.057, 3.533, 17.595], [-4.595, 4.42, 16.483], [-1.533, 4.417, 16.483], [1.525, 4.418, 16.485], [-0.004, 7.072, 16.482], [-3.066, 1.766, 16.482], [-0.004, 1.766, 16.484], [4.588, 4.418, 16.481], [-3.063, 5.3, 14.454], [-0.001, 5.302, 14.454], [3.057, 5.302, 14.454], [-4.594, 2.652, 14.454], [-1.533, 2.65, 14.454], [1.528, 2.651, 14.455], [-0.003, 0.0, 14.454], [-4.592, 4.419, 12.421], [-1.531, 4.419, 12.421], [1.531, 4.419, 12.421], [0.0, 7.07, 12.421], [-3.062, 1.768, 12.421], [0.0, 1.768, 12.421], [4.592, 4.419, 12.421], [-6.123, 3.535, 11.312], [-3.062, 3.535, 11.312], [-0.0, 3.535, 11.312], [-1.531, 6.186, 11.312], [1.531, 6.186, 11.312], [-1.531, 0.884, 11.312], [3.061, 3.535, 11.312], [-3.061, 5.303, 10.032], [0.0, 5.303, 10.032], [3.062, 5.303, 10.032], [-4.592, 2.651, 10.032], [-1.531, 2.651, 10.032], [1.531, 2.651, 10.032], [-7.654, 2.651, 10.032], [-4.592, 4.419, 8.748], [-1.531, 4.419, 8.748], [1.531, 4.419, 8.748], [-0.0, 7.07, 8.748], [-3.062, 1.767, 8.748], [-0.0, 1.767, 8.748], [4.592, 4.419, 8.748], [-6.123, 3.535, 7.644], [-3.062, 3.535, 7.644], [-0.0, 3.535, 7.644], [-1.531, 6.186, 7.644], [1.53, 6.186, 7.644], [-1.531, 0.884, 7.644], [3.061, 3.535, 7.644], [-3.063, 5.301, 5.5], [-0.002, 5.301, 5.5], [3.06, 5.301, 5.5], [-4.594, 2.65, 5.5], [-1.532, 2.65, 5.5], [1.529, 2.65, 5.5], [-1.532, 7.952, 5.5], [-2.758, 7.309, 23.468], [2.427, 5.528, 23.481], [1.289, 10.786, 23.57], [-0.179, 6.449, 23.47], [6.472, 9.141, 23.598], [-0.792, 9.125, 23.556], [3.874, 10.005, 23.469], [4.373, 7.422, 23.452], [1.793, 8.176, 23.428], [-2.286, 8.796, 25.755], [2.856, 7.039, 25.734], [-4.277, 7.009, 25.758], [0.285, 7.925, 25.748], [0.833, 5.299, 25.762], [-0.22, 10.564, 25.779], [-1.732, 6.161, 25.756], [4.894, 8.824, 25.758], [2.356, 9.665, 25.751], [5.914, 7.626, 27.899], [3.362, 8.51, 27.899], [3.873, 5.858, 27.899], [0.811, 9.393, 27.899], [1.322, 6.742, 27.899], [1.832, 4.091, 27.899], [-1.23, 7.626, 27.899], [-0.72, 4.974, 27.899], [-3.271, 5.858, 27.899], [-2.761, 7.331, 30.086], [2.342, 5.564, 30.086], [1.321, 10.866, 30.086], [-0.209, 6.448, 30.086], [6.424, 9.099, 30.086], [-0.72, 9.099, 30.086], [3.873, 9.983, 30.086], [4.383, 7.331, 30.086], [1.832, 8.215, 30.086]]}, "structure_relaxed_by_DFT": {"cell_angstrom": [[6.123, 5.303, 0.0], [-7.654, 2.651, 0.0], [0.0, 0.0, 35.586]], "elements": ["Ti", "Ti", "Ti", "Ti", "Ti", "Ti", "Ti", "C", "C", "C", "C", "C", "C", "C", "Ti", "Ti", "Ti", "Ti", "Ti", "Ti", "Ti", "C", "C", "C", "C", "C", "C", "C", "Ti", "Ti", "Ti", "Ti", "Ti", "Ti", "Ti", "Si", "Si", "Si", "Si", "Si", "Si", "Si", "Ti", "Ti", "Ti", "Ti", "Ti", "Ti", "Ti", "C", "C", "C", "C", "C", "C", "C", "Ti", "Ti", "Ti", "Ti", "Ti", "Ti", "Ti", "C", "C", "C", "C", "C", "C", "C", "Ti", "Ti", "Ti", "Ti", "Ti", "Ti", "Ti", "Si", "Si", "Si", "Si", "Si", "Si", "Si", "Rh", "Rh", "Rh", "Rh", "Rh", "Rh", "Rh", "Rh", "Rh", "Rh", "Rh", "Rh", "Rh", "Rh", "Rh", "Rh", "Rh", "Rh", "Rh", "Rh", "Rh", "Rh", "Rh", "Rh", "Rh", "Rh", "Rh", "Rh", "Rh", "Rh", "Rh", "Rh", "Rh", "Rh", "Rh", "Rh"], "positions_angstrom": [[-6.067, 3.508, 21.274], [-3.069, 3.517, 21.273], [-0.052, 3.488, 21.267], [-1.543, 6.176, 21.27], [1.509, 6.19, 21.275], [-1.534, 0.875, 21.291], [3.069, 3.591, 21.275], [-4.583, 4.438, 20.162], [-1.538, 4.411, 20.149], [1.505, 4.409, 20.174], [-0.013, 7.064, 20.143], [-3.069, 1.754, 20.156], [0.011, 1.741, 20.164], [4.596, 4.418, 20.143], [-3.066, 5.3, 18.87], [-0.008, 5.294, 18.872], [3.056, 5.303, 18.868], [-4.592, 2.646, 18.862], [-1.537, 2.638, 18.866], [1.529, 2.646, 18.88], [-1.531, 7.948, 18.873], [-6.123, 3.532, 17.595], [-3.064, 3.531, 17.594], [-0.004, 3.528, 17.596], [-1.534, 6.181, 17.591], [1.526, 6.181, 17.595], [-1.534, 0.878, 17.594], [3.056, 3.533, 17.596], [-4.594, 4.416, 16.485], [-1.533, 4.414, 16.485], [1.528, 4.415, 16.488], [-0.003, 7.067, 16.483], [-3.065, 1.763, 16.48], [-0.002, 1.763, 16.486], [4.589, 4.415, 16.484], [-3.065, 5.304, 14.452], [-0.001, 5.298, 14.453], [3.06, 5.296, 14.453], [-4.596, 2.652, 14.452], [-1.529, 2.65, 14.452], [1.53, 2.651, 14.454], [0.0, -0.002, 14.452], [-4.592, 4.419, 12.421], [-1.531, 4.419, 12.421], [1.531, 4.419, 12.421], [0.0, 7.07, 12.421], [-3.062, 1.768, 12.421], [0.0, 1.768, 12.421], [4.592, 4.419, 12.421], [-6.123, 3.535, 11.312], [-3.062, 3.535, 11.312], [-0.0, 3.535, 11.312], [-1.531, 6.186, 11.312], [1.531, 6.186, 11.312], [-1.531, 0.884, 11.312], [3.061, 3.535, 11.312], [-3.061, 5.303, 10.032], [0.0, 5.303, 10.032], [3.062, 5.303, 10.032], [-4.592, 2.651, 10.032], [-1.531, 2.651, 10.032], [1.531, 2.651, 10.032], [-7.654, 2.651, 10.032], [-4.592, 4.419, 8.748], [-1.531, 4.419, 8.748], [1.531, 4.419, 8.748], [-0.0, 7.07, 8.748], [-3.062, 1.767, 8.748], [0.0, 1.767, 8.748], [4.592, 4.419, 8.748], [-6.123, 3.535, 7.644], [-3.062, 3.535, 7.644], [-0.0, 3.535, 7.644], [-1.531, 6.186, 7.644], [1.53, 6.186, 7.644], [-1.531, 0.884, 7.644], [3.061, 3.535, 7.644], [-3.063, 5.301, 5.5], [-0.002, 5.301, 5.5], [3.06, 5.301, 5.5], [-4.594, 2.65, 5.5], [-1.532, 2.65, 5.5], [1.529, 2.65, 5.5], [-1.532, 7.952, 5.5], [-2.765, 7.303, 23.444], [2.427, 5.558, 23.442], [1.298, 10.787, 23.506], [-0.182, 6.47, 23.436], [6.479, 9.147, 23.554], [-0.787, 9.133, 23.494], [3.887, 9.996, 23.435], [4.376, 7.412, 23.426], [1.814, 8.177, 23.402], [-2.279, 8.795, 25.701], [2.856, 7.041, 25.678], [-4.281, 7.009, 25.698], [0.282, 7.938, 25.687], [0.828, 5.306, 25.707], [-0.219, 10.571, 25.717], [-1.728, 6.164, 25.703], [4.908, 8.827, 25.697], [2.365, 9.682, 25.693], [5.917, 7.63, 27.839], [3.365, 8.514, 27.839], [3.876, 5.863, 27.839], [0.814, 9.398, 27.839], [1.324, 6.746, 27.839], [1.835, 4.095, 27.839], [-1.227, 7.63, 27.839], [-0.717, 4.979, 27.839], [-3.268, 5.863, 27.839], [-2.758, 7.336, 30.026], [2.345, 5.568, 30.026], [1.324, 10.871, 30.026], [-0.206, 6.452, 30.026], [6.427, 9.103, 30.026], [-0.717, 9.103, 30.026], [3.876, 9.987, 30.026], [4.386, 7.336, 30.026], [1.835, 8.219, 30.026]]}, "work_of_adhesion_is_capped": "The calculated work to part is larger than the metal's own work of cohesion, so the work of adhesion is the latter. The work to part is the interface's, and a margin of under about 0.1 J/m² doesn't settle which would break first.", "notes_on_the_results": {"warnings": ["By PET-MAD's energies of known phases, these two would react, by 0.30 eV an atom. This is their contact before any new phase has grown."]}, "run_times": ["search of a film's placings with PET-MAD (120 atoms): 36 s on 16 vCPUs (Intel Xeon).", "r²SCAN+rVV10 relaxation of a slab, 5 runs (36 to 120 atoms): 23 to 353 s each on 16 vCPUs (AMD EPYC, Intel Xeon)."]}